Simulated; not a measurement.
{"formula": "Co3ZnB2", "space_group": "C2/m", "property": "Bader charges", "method": {"name": "r²SCAN, with Bader's analysis of the density", "program": "our DFT code", "known_error": "In our tests on over 100 crystals, our DFT code's and VASP's mean charges of an element differed by 0.01 e in the median, and by about 0.3 e at most, in perchlorates, where our DFT code's match a calculation with all the electrons."}, "notes": ["Sites are numbered by element in the order of the structure's list, and are given only where an element's atoms differ by 0.05 e or more.", "A Bader charge is not an oxidation state: in a salt it's usually smaller, and in an alloy it also counts how the atoms share the space.", "Our own script averages the atoms' charges, and gives any maximum of the density on a bond between two like atoms of a non-metal or metalloid to those atoms.", "Electrons between the atoms, as in an electride, count as an atom's unless the density has a maximum there.", "The remaining notes are on the crystal's structure and ground state.", "r²SCAN puts the magnetic metals Cr, Fe and Co too low in energy beside many of their compounds, so one that has been made can seem unstable, most of all where that element is among its competing phases.", "r²SCAN can give a metal moments that are too large, or that the real one lacks, and can choose the wrong order."], "caution": "The crystal's structure or ground state is in some doubt; see the notes after the results.", "values": {"mean_charges_e": {"Co": 0.11, "Zn": 0.2, "B": -0.27}, "charges_of_unlike_sites_e": {"Co1": 0.05, "Co2": 0.27, "Co3": 0.03, "B1": -0.31, "B2": -0.24}, "mean_basin_volumes_Å3": {"Co": 9.8, "Zn": 11.7, "B": 6.7}}, "structure": {"cell": {"a": 9.671, "b": 2.696, "c": 8.526, "beta": 100.63}, "sites": [["Co", "4i", 0.0121, 0, 0.2119], ["Co", "4i", 0.1343, 0, 0.5009], ["Co", "4i", 0.287, 0, 0.246], ["Zn", "4i", 0.3638, 0, 0.9799], ["B", "4i", 0.3406, 0, 0.6829], ["B", "4i", 0.4847, 0, 0.386]], "relaxed_in": "r²SCAN", "starting_structure": "a calculated one, made by putting other elements into a structure from the Materials Project or the Crystallography Open Database and relaxing it with the learned potential PET-OMat"}, "ground_state": {"method": "r²SCAN", "program": "our DFT code", "energy_above_hull_meV_per_atom": 43, "magnetic_order": "antiferromagnetic"}, "notes_on_the_results": {"notes": ["The remaining notes are on the crystal's structure and ground state.", "Against the structure on which the magnetic orders were first compared, the lowest one's relaxation strains the crystal by up to 2.9% and shifts atoms by up to 0.11 Å."]}, "run_times": {"this_property": ["Our DFT code, r²SCAN single point with Bader charges (24 atoms, 480 k-points, spin-polarised): 2.4 min on 16 vCPUs (AMD EPYC)."]}}